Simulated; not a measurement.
{"formula": "LaPO4", "space_group": "P2_1/c", "property": "the gap in a hybrid whose share of exact exchange follows the crystal's screening", "method": {"name": "a dielectric-dependent hybrid, starting from the crystal as relaxed in r²SCAN", "program": "dft", "run_in": "DD-r²SCANH with spin–orbit coupling", "in_general": "DD-r²SCANH is r²SCAN with a share 1/ε∞ of exact exchange at every range. Elements beyond Ni bring spin–orbit coupling, except beside some lanthanides. Zero-point motion, narrowing wide gaps by up to 1 eV, is omitted. Allowing for both, over 39 solids (Riemelmoser et al., 2026, Nat. Commun. 17, 8323) its mean error was 0.1 eV for gaps under 4.5 eV and 0.4 above. HSE06 rivals it only below 2 eV. The DFT code gives the permittivity and the levels, and our own scripts find the band edges among them.", "caveats": ["This hybrid has no fitted number, but its authors chose r²SCAN as its base by agreement with measured band gaps, and this crystal may have been among those compared."]}, "notes": ["The DFT code calculated the crystal as relaxed in r²SCAN, with no atom moved, in the dielectric-dependent hybrid DD-r²SCANH, which here is r²SCAN with 29.9% exact exchange at every range."], "structure": {"cell": {"a": 6.511, "b": 7.098, "c": 8.299, "beta": 126.42}, "sites": [["La", "4e", 0.1818, 0.16, 0.2826], ["P", "4e", 0.3078, 0.6637, 0.1953], ["O", "4e", 0.1172, 0.6694, 0.6194], ["O", "4e", 0.1959, 0.5078, 0.2507], ["O", "4e", 0.3292, 0.6074, 0.0264], ["O", "4e", 0.4187, 0.215, 0.1291]], "relaxed_in": "r²SCAN", "starting_structure": "a measured one from the Crystallography Open Database"}, "values": {"band_gap_by_DD-r²SCANH_in_eV": 9.2, "excess_of_the_least_direct_gap_over_the_band_gap_by_DD-r²SCANH_in_eV": 0.12, "electronic_permittivity_by_r²SCAN": 3.34}, "notes_on_the_results": {"notes": ["That share is the inverse of the electronic permittivity, which by perturbation theory in r²SCAN is 3.34, the mean of the principal values 3.27, 3.28 and 3.49.", "Band gap in DD-r²SCANH, with spin–orbit coupling: 9.20 eV, indirect, from the zone-boundary point k = (0.5, 0, 0) to Γ. The least direct gap is 9.32 eV, at Γ. Without the coupling the band gap is 9.19 eV. The change that the coupling makes was found on a coarser k-mesh. Here k is in the reciprocal axes of the conventional cell."]}, "run_times": {"this_calculation": ["r²SCAN DFPT permittivity and Born charges with their ground state (24 atoms, 36 k-points): 4.2 min on 16 vCPUs (Intel Xeon).", "r²SCAN-based global hybrid single point with band energies, 2 runs (24 atoms): 1.9 min (12 k-points, bands at 7 k-points) and 2.1 min (3×3×3 k-mesh, bands at 8 k-points) on 16 vCPUs (AMD EPYC).", "r²SCAN+SOC single point with band energies (24 atoms, 3×3×3 k-mesh, with a search for the band edges over many further k-points): 19 min on 16 vCPUs (Intel Xeon).", "r²SCAN-based global hybrid+SOC single point with band energies (24 atoms, 12 k-points, bands at 2 k-points): 7.0 min on 16 vCPUs (Intel Xeon).", "Together these used 9.0 vCPU-hours."]}}